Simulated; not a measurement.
{"material": "amorphous B₆₈N₂₄Si₈ at 2.803 g/cm³", "family": "covalent amorphous films", "design": {"base": "B", "second": "N", "second_percent": 24, "third": "Si", "third_percent": 8, "fourth": null, "fourth_percent": 0, "packing": 98}, "nominal_atomic_percent": {"B": 68.0, "N": 24.0, "Si": 8.0}, "method": "One cell of this glass, which learned potentials quenched from the melt and DFT then relaxed. One cell's values scatter about the glass's. Springs hindered gas molecules from forming while it was hot, and where there is Si they also hinder any O from bonding to C or H. The density is an input. So fast a quench leaves far more dangling bonds than a real film has, and the composition may really crystallise or unmix. VASP then calculated the cells in r²SCAN+rVV10 at one k-point, without spin. A cell counts as relaxed if no force is over 0.15 eV/Å. A learned potential proposes how the ions follow a strain or a field, and directions in which it slides are pinned. That can leave one cell's modulus a fifth too high. The moduli are Voigt's averages, an upper bound. Neighbours are counted within 0.4 Å of the sum of their covalent radii but not across four-membered rings, and their means are over the atoms other than hydrogen. The mean bond length averages each kind of bond's median, and leaves out bonds to hydrogen. The formation energy is from the elements' crystals and molecules, whose runs had their own cutoff and k-meshes, with no correction. The electrons' responses are plain r²SCAN's. The spectrum is of independent electrons on a finer mesh, with the empty bands raised by HSE06's shift. The index is at 633 nm, from ε∞ in a finite field, with that spectrum's dispersion. A defect's absorption can pull a cell's index below √ε∞.", "check_against_measurements": {"summary": "Against measurements on deposited films, at their measured densities, this method's mean error, and its root-mean-square error in a change, were: Young's modulus 15% high and 31% (9 cases, and 4 with no value); index 31% high and 76% (10 cases, and 7 with no value); dielectric constant κ 4% low and 23% (13 cases, and 1 with no value). Over amorphous materials of all sorts, they were 1% high and 2% for 50 bond lengths, and 1% high and 13% for 53 coordination numbers. The index did no better than predicting no change. No formation energy or thermal conductivity was compared.", "properties": {"Young's modulus": {"bar": "missed, with an error in a change of 31%, against a bar of 22% and 143% for predicting no change", "least_change_taken_as_resolved": "37%"}, "dielectric constant κ": {"bar": "missed, with an error in a change of 23%, against a bar of 15% and 40% for predicting no change", "least_change_taken_as_resolved": "27%"}, "mean bond length": {"bar": "missed, with an error in a change of 2.7% among films, against a bar of 2% and 22% for predicting no change", "least_change_taken_as_resolved": "4%"}, "mean coordination number": {"bar": "missed, with an error in a change of 13% (15% among films), against a bar of 10% and 69% for predicting no change", "least_change_taken_as_resolved": "17%"}}, "failed": {"refractive index": "an error in a change of 76%, against a bar of 3.5% and 18% for predicting no change"}}, "atoms_in_the_cell": {"B": 68, "N": 24, "Si": 8}, "density_g_per_cm3": 2.803, "youngs_modulus_gpa": 371.326, "mean_coordination": 4.5, "mean_bond_length_angstrom": 1.714, "formation_energy_ev_per_atom": -0.187, "pressure_gpa": 5.31, "bulk_modulus_gpa": 216.603, "shear_modulus_gpa": 152.9, "hse06_gap_between_levels_at_gamma_ev": 0.592, "failures": ["It gave no response to a field. Its ε∞ was very uneven or far too large, as a level in the gap can make it, and is left out."], "structure_from_the_learned_potential": {"cubic_cell_side_angstrom": 9.157, "positions_angstrom": {"B": [[7.072, 4.169, 4.519], [6.583, 1.653, 6.0], [2.328, 4.739, 5.507], [7.039, 2.38, 1.003], [4.448, 4.272, 2.422], [3.831, 7.889, 5.803], [5.382, 1.142, 8.682], [0.575, 1.432, 0.985], [4.278, 8.603, 0.585], [3.062, 6.771, 1.756], [4.827, 1.4, 6.071], [7.687, 0.402, 6.361], [5.276, 6.917, 3.506], [4.856, 2.888, 4.382], [7.603, 8.659, 3.419], [7.402, 9.072, 0.618], [6.736, 8.094, 6.263], [7.322, 1.536, 7.69], [3.691, 5.823, 3.111], [7.718, 2.872, 5.328], [9.001, 1.138, 7.348], [4.423, 0.292, 3.381], [2.132, 1.081, 1.699], [7.462, 6.573, 0.351], [6.507, 7.444, 4.655], [1.624, 5.956, 8.954], [1.485, 3.605, 2.934], [0.837, 2.375, 8.674], [8.834, 5.709, 2.346], [2.757, 0.53, 3.223], [2.231, 5.153, 3.795], [5.459, 1.734, 2.971], [7.62, 4.69, 2.956], [0.654, 4.842, 6.11], [1.243, 5.117, 2.312], [4.794, 4.093, 6.109], [7.169, 6.477, 5.949], [2.069, 3.452, 4.328], [5.961, 7.939, 7.809], [2.661, 2.636, 5.503], [8.767, 2.952, 0.615], [6.158, 4.784, 1.817], [1.302, 6.052, 5.049], [2.717, 7.117, 8.508], [8.813, 3.54, 6.371], [5.178, 5.202, 3.562], [4.087, 6.474, 6.834], [4.897, 8.306, 4.598], [3.463, 4.812, 1.238], [2.813, 2.335, 2.949], [6.062, 7.248, 2.114], [8.445, 2.884, 7.943], [4.886, 6.166, 0.013], [9.093, 3.96, 2.083], [7.668, 4.102, 9.087], [6.835, 9.152, 4.855], [7.027, 3.117, 6.924], [2.162, 9.001, 8.576], [3.196, 2.075, 8.232], [1.995, 7.542, 5.546], [2.871, 7.681, 7.001], [6.494, 5.55, 7.289], [5.254, 8.901, 2.018], [2.315, 8.436, 1.967], [5.495, 1.01, 4.559], [5.196, 3.676, 8.722], [4.032, 0.156, 6.986], [0.563, 0.328, 8.654]], "N": [[2.886, 0.101, 0.738], [3.585, 5.021, 6.428], [6.815, 2.047, 2.427], [4.935, 8.98, 8.277], [9.026, 8.589, 3.386], [7.256, 7.916, 8.742], [6.764, 1.223, 9.149], [6.376, 3.723, 0.581], [4.12, 2.708, 5.736], [2.117, 5.54, 1.187], [4.565, 2.297, 8.605], [6.117, 6.186, 1.067], [5.869, 4.08, 7.235], [4.154, 4.752, 9.06], [4.281, 2.847, 2.974], [8.9, 0.178, 0.781], [6.78, 8.601, 2.027], [5.56, 4.258, 4.674], [2.147, 3.023, 8.393], [3.828, 7.149, 0.439], [5.344, 6.504, 7.762], [2.772, 0.821, 7.544], [8.592, 6.716, 1.343], [7.706, 5.446, 8.451]], "Si": [[8.451, 5.849, 4.598], [2.678, 4.649, 8.0], [1.329, 8.956, 4.37], [8.096, 2.666, 3.409], [1.51, 1.228, 6.227], [8.513, 8.028, 7.386], [0.153, 5.888, 7.708], [0.391, 8.064, 1.813]]}}, "structure_relaxed_by_dft": {"cubic_cell_side_angstrom": 9.157, "positions_angstrom": {"B": [[7.091, 4.291, 4.561], [6.722, 1.59, 5.804], [2.348, 4.716, 5.491], [7.071, 2.377, 1.008], [4.44, 4.3, 2.425], [3.891, 7.888, 5.743], [5.374, 1.125, 8.684], [0.537, 1.434, 1.034], [4.277, 8.628, 0.606], [3.096, 6.82, 1.754], [4.687, 1.31, 5.965], [7.686, 0.338, 6.41], [5.375, 6.884, 3.544], [4.876, 2.937, 4.348], [7.615, 8.75, 3.401], [7.368, 9.085, 0.619], [6.829, 7.998, 6.255], [7.283, 1.521, 7.663], [3.659, 5.796, 3.09], [7.761, 2.922, 5.311], [9.008, 1.263, 7.384], [4.384, 0.348, 3.486], [2.096, 1.067, 1.749], [7.456, 6.592, 0.358], [6.536, 7.406, 4.687], [1.64, 5.986, 8.944], [1.421, 3.563, 2.897], [0.837, 2.362, 8.715], [8.814, 5.765, 2.346], [2.746, 0.548, 3.277], [2.205, 5.204, 3.818], [5.48, 1.748, 2.985], [7.594, 4.705, 2.897], [0.726, 4.724, 6.245], [1.244, 5.151, 2.316], [4.824, 4.091, 6.106], [7.105, 6.313, 5.874], [2.038, 3.451, 4.314], [5.999, 7.923, 7.799], [2.671, 2.591, 5.435], [8.763, 2.959, 0.638], [6.173, 4.792, 1.812], [1.198, 5.977, 5.192], [2.755, 7.11, 8.455], [8.852, 3.454, 6.441], [5.169, 5.213, 3.568], [4.098, 6.444, 6.836], [4.945, 8.276, 4.542], [3.448, 4.811, 1.212], [2.786, 2.358, 3.019], [6.08, 7.226, 2.122], [8.41, 2.861, 7.974], [4.9, 6.17, 0.008], [9.071, 4.036, 2.015], [7.645, 4.115, 9.132], [6.893, 9.115, 4.874], [7.032, 3.102, 6.881], [2.136, 9.0, 8.586], [3.18, 2.038, 8.239], [1.872, 7.488, 5.537], [2.91, 7.656, 6.923], [6.493, 5.516, 7.284], [5.27, 8.992, 2.06], [2.332, 8.427, 1.966], [5.583, 1.006, 4.608], [5.189, 3.653, 8.725], [3.993, 0.116, 6.98], [0.556, 0.383, 8.676]], "N": [[2.89, 0.128, 0.739], [3.62, 5.0, 6.406], [6.838, 2.04, 2.452], [4.942, 8.98, 8.225], [9.033, 8.691, 3.359], [7.242, 7.927, 8.767], [6.746, 1.22, 9.153], [6.356, 3.722, 0.598], [4.129, 2.665, 5.691], [2.118, 5.524, 1.162], [4.551, 2.277, 8.594], [6.109, 6.193, 1.055], [5.869, 4.042, 7.227], [4.15, 4.742, 9.05], [4.284, 2.859, 2.973], [8.855, 0.207, 0.78], [6.753, 8.622, 2.051], [5.558, 4.255, 4.679], [2.149, 2.993, 8.437], [3.852, 7.164, 0.415], [5.363, 6.484, 7.755], [2.736, 0.798, 7.524], [8.577, 6.771, 1.34], [7.702, 5.437, 8.454]], "Si": [[8.441, 5.936, 4.434], [2.68, 4.61, 7.973], [1.311, 8.912, 4.375], [8.092, 2.796, 3.395], [1.484, 1.215, 6.211], [8.583, 8.059, 7.495], [0.145, 5.889, 7.755], [0.392, 8.113, 1.79]]}}, "run_times": ["melt and quenches on learned NEPs in LAMMPS, and an anneal on PET-MAD-S 1.6, 6 runs (100 atoms): 3,194 to 3,347 s each on 4 vCPUs (Intel Xeon).", "r²SCAN+rVV10 relaxation in VASP, 6 runs (100 atoms): 292 to 1,314 s each on 16 vCPUs (AMD EPYC, Intel Xeon).", "r²SCAN response to a field in VASP, with no result, 2 runs: 2,661 to 3,892 s each on 16 vCPUs (AMD EPYC).", "r²SCAN+rVV10 elastic constants in VASP, 6 runs (100 atoms): 548 to 1,324 s each on 16 vCPUs (AMD EPYC, Intel Xeon).", "HSE06 levels in VASP, 4 runs (100 atoms): 46 to 59 s each on 16 vCPUs (AMD EPYC, Intel Xeon).", "r²SCAN optical spectrum in VASP, 4 runs (100 atoms): 218 to 269 s each on 16 vCPUs (AMD EPYC, Intel Xeon).", "r²SCAN response to a field in VASP, 2 runs (100 atoms): 374 to 901 s each on 16 vCPUs (AMD EPYC, Intel Xeon).", "r²SCAN+rVV10 force constants in VASP, 2 runs (100 atoms): 445 to 809 s each on 16 vCPUs (AMD EPYC, Intel Xeon)."]}